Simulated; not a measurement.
{"formula": "Mg7Pd2Zn", "space_group": "P3m1", "property": "Bader charges", "method": {"name": "r²SCAN, with Bader's analysis of the density", "program": "our DFT code", "known_error": "In our tests on over 100 crystals, our DFT code's and VASP's mean charges of an element differed by 0.01 e in the median, and by about 0.3 e at most, in perchlorates, where our DFT code's match a calculation with all the electrons."}, "notes": ["Sites are numbered by element in the order of the structure's list, and are given only where an element's atoms differ by 0.05 e or more.", "A Bader charge is not an oxidation state: in a salt it's usually smaller, and in an alloy it also counts how the atoms share the space.", "Our own script averages the atoms' charges, and gives any maximum of the density on a bond between two like atoms of a non-metal or metalloid to those atoms.", "Electrons between the atoms, as in an electride, count as an atom's unless the density has a maximum there."], "values": {"mean_charges_e": {"Mg": 1.42, "Pd": -3.49, "Zn": -2.97}, "charges_of_unlike_sites_e": {"Mg1": 1.43, "Mg2": 1.43, "Mg3": 1.4, "Mg4": 1.41, "Mg5": 1.42, "Mg6": 1.46, "Mg7": 1.4, "Pd1": -3.21, "Pd2": -3.78}, "mean_basin_volumes_Å3": {"Mg": 8.1, "Pd": 49.5, "Zn": 44.8}}, "structure": {"cell": {"a": 4.571, "c": 11.072}, "sites": [["Mg", "1a", 0, 0, 0], ["Mg", "1a", 0, 0, 0.2598], ["Mg", "1a", 0, 0, 0.5307], ["Mg", "1b", "1/3", "2/3", 0.3702], ["Mg", "1b", "1/3", "2/3", 0.852], ["Mg", "1c", "2/3", "1/3", 0.1411], ["Mg", "1c", "2/3", "1/3", 0.6941], ["Pd", "1a", 0, 0, 0.766], ["Pd", "1b", "1/3", "2/3", 0.1152], ["Zn", "1c", "2/3", "1/3", 0.4214]], "relaxed_in": "r²SCAN", "starting_structure": "a calculated one from the Alexandria database"}, "ground_state": {"method": "r²SCAN", "program": "our DFT code", "energy_above_hull_meV_per_atom": 105, "magnetic_order": "none"}, "run_times": {"this_property": ["Our DFT code, r²SCAN single point with Bader charges (10 atoms, 605 k-points): 60 s on 4 vCPUs (Intel Xeon)."]}}